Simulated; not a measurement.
{"formula": "Sr2IrAuN", "space_group": "P4/mmm", "property": "orbital make-up of the electronic states", "method": {"name": "r²SCAN, with Löwdin's projections of the states", "program": "our DFT code", "known_error": "In our tests on 61 crystals, our DFT code and VASP agreed within 0.05 eV on a centre and 1 point on a share nine times in ten, but another choice of orbitals often changes a share by 10 to 60% of itself, and typically moves a centre by 0.1 eV, or by 0.3 for an early metal's d and 0.7 for a metal's p."}, "notes": ["Our DFT code projects the states on free atoms' orbitals, made orthogonal by Löwdin's method, and our own script averages over energy, so counts and shares are approximate.", "A shell's centre is the mean energy of the middle 80% of its filled states, over all its element's atoms, and its marks are the means around their 10% and 90% points. Its count includes its share of the bonds, so a formally empty shell has one too.", "What a shell has below the lowest energy that is counted, as in the 2s bands of N, O and F, is left out, so its count can be short.", "Energies are from the Fermi level, and states are counted down to −12 eV. A shell may have gaps between its marks, so its centre is a mean and needn't be a level. Weight in a distant band can pull a mark far out, and the centre too.", "Densities of states are of both spins, and are converged to about 5%, except beside narrow peaks and in dips. Those at the Fermi level are averaged over about 0.1 eV, so beside a steep edge they take in its tail.", "The rest of the states lies in shells that aren't named, such as most elements' outer s, or in no orbital, as between the atoms. Most metals' empty p shells aren't projected on, so their neighbours' counts and shares take in part of that weight.", "The empty d shell of Sr is projected on for the shares, and not for the counts.", "The d shell of Sr is wide enough to take in part of the neighbours' states, so its weight at the Fermi level can be too high.", "These states are calculated without spin–orbit coupling, which would split Au 5d and Ir 5d."], "values": {"filled_shells": {"Ir 5d": {"electrons_per_atom": 7.8, "centre_eV": -2.9, "lower_mark_eV": -6.1, "upper_mark_eV": -1.5}, "Au 5d": {"electrons_per_atom": 9.9, "centre_eV": -4.53, "lower_mark_eV": -4.8, "upper_mark_eV": -4.1}, "N 2p": {"electrons_per_atom": 4.3, "centre_eV": -5.11, "lower_mark_eV": -7.6, "upper_mark_eV": -2.1}}, "states_at_the_fermi_level_per_eV_per_atom": 0.36, "mean_states_per_eV_per_atom_in_ranges_from_the_fermi_level": {"−1.5 to 0 eV": 0.25, "−0.3 to 0 eV": 0.37, "0 to 0.3 eV": 0.37, "0 to 1.5 eV": 0.44}, "shares_at_the_fermi_level_percent": {"Sr 4d": 48, "Ir 5d": 19, "N 2p": 10, "Au 5d": 2, "the rest": 21}, "states_at_the_fermi_level_per_eV_per_atom_of_its_element": {"Sr 4d": 0.44, "Ir 5d": 0.35, "Au 5d": 0.031, "N 2p": 0.18}}, "structure": {"cell": {"a": 5.418, "c": 3.759}, "sites": [["Sr", "2e", 0, 0.5, 0.5], ["Ir", "1a", 0, 0, 0], ["Au", "1c", 0.5, 0.5, 0], ["N", "1b", 0, 0, 0.5]], "relaxed_in": "r²SCAN", "starting_structure": "a calculated one from the Open Quantum Materials Database"}, "ground_state": {"method": "r²SCAN", "program": "our DFT code", "energy_above_hull_meV_per_atom": 0, "magnetic_order": "none"}, "notes_on_the_results": {"notes": ["Within 1.5 eV of the Fermi level the density of states, per eV and atom and averaged over about 0.1 eV, is highest (0.63) at +1.15 eV. Within 1.5 eV of the Fermi level it is lowest (0.16) at −1.10 eV."]}, "run_times": {"this_property": ["Our DFT code, r²SCAN single point with density of states, 2 runs (5 atoms, 490 k-points, 2,592-point k-mesh for the density of states): 27 to 28 s each on 4 vCPUs (AMD EPYC).", "Of these, the runs added for the analysis of the shells (methods run: r²SCAN) used 1.8 vCPU-minutes.", "Of these, the runs added for the analysis of the Fermi level (methods run: r²SCAN) used 1.9 vCPU-minutes.", "A calculation may also rest on runs that weren't added for it."]}}